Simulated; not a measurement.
{"formula": "MoP2O7", "space_group": "P2_1/c", "property": "orbital make-up of the electronic states", "method": {"name": "r²SCAN+U (U = 2.7 eV on Mo), with Löwdin's projections of the states", "program": "our DFT code", "known_error": "In our tests on eleven compounds of Cr to Ni, VASP's U, which acts on other orbitals than our DFT code's, gave the d states 1 to 9 points more of the valence edge, in one made the lowest empty state another band's, and moved the d states' centre up by up to 0.4 eV and the anion's p down by up to 0.6 in the five where those were compared, while another choice of orbitals often changes a share by 10 to 60% of itself."}, "notes": ["Our DFT code projects the states on free atoms' orbitals, made orthogonal by Löwdin's method, and our own script averages over energy, so counts and shares are approximate.", "A shell's centre is the mean energy of the middle 80% of its filled states, over all its element's atoms, and its marks are the means around their 10% and 90% points. Its count includes its share of the bonds, so a formally empty shell has one too.", "What a shell has below the lowest energy that is counted, as in the 2s bands of N, O and F, is left out, so its count can be short.", "Energies are from the valence-band top, and states are counted down to −12 eV. A shell may have gaps between its marks, so its centre is a mean and needn't be a level. Weight in a distant band can pull a mark far out, and the centre too.", "The U lowers the filled states of the shell that it acts on and raises the empty ones, so these figures depend on its size.", "The shares of the highest filled and the lowest empty state are means over any states that are degenerate with them. Those within 0.3 eV can differ, since a flatter band nearby can outweigh that state.", "The rest of the states lies in shells that aren't named, such as most elements' outer s, or in no orbital, as between the atoms. Most metals' empty p shells aren't projected on, so their neighbours' counts and shares take in part of that weight.", "The remaining notes are on the crystal's structure and ground state.", "The gap in r²SCAN+U may be too narrow, but a U on Mo or W can also open a gap in a crystal that is really a metal.", "r²SCAN+U can choose the wrong magnetic order, or give one to a crystal that really has none."], "caution": "The crystal's structure or ground state is in some doubt; see the notes after the results.", "values": {"filled_shells": {"Mo 4d": {"electrons_per_atom": 3.7, "centre_eV": -3.87, "lower_mark_eV": -8.0, "upper_mark_eV": -0.2}, "P 3p": {"electrons_per_atom": 1.1, "centre_eV": -6.57, "lower_mark_eV": -9.8, "upper_mark_eV": -3.2}, "O 2p": {"electrons_per_atom": 5.0, "centre_eV": -4.2, "lower_mark_eV": -8.0, "upper_mark_eV": -1.8}}, "shares_within_0.3_eV_of_the_valence_band_top_percent": {"Mo 4d": 49, "O 2p": 45, "P 3p": 2, "the rest": 4}, "shares_within_0.3_eV_of_the_conduction_band_bottom_percent": {"Mo 4d": 69, "O 2p": 24, "P 3p": 3, "the rest": 4}, "shares_of_the_highest_filled_state_percent": {"O 2p": 48, "Mo 4d": 47, "P 3p": 2, "the rest": 3}, "shares_of_the_lowest_empty_state_percent": {"Mo 4d": 71, "O 2p": 21, "P 3p": 3, "the rest": 5}, "other_spins_edge_below_the_valence_band_top_eV": 1.46, "other_spins_edge_above_the_conduction_band_bottom_eV": 1.16, "top_and_bottom_have_opposite_spins": false}, "structure": {"cell": {"a": 7.232, "b": 8.374, "c": 9.535, "beta": 109.72}, "sites": [["Mo", "4e", 0.2267, 0.0056, 0.2512], ["P", "4e", 0.1756, 0.7018, 0.4473], ["P", "4e", 0.4265, 0.2392, 0.5547], ["O", "4e", 0.0448, 0.586, 0.3326], ["O", "4e", 0.139, 0.6257, 0.9014], ["O", "4e", 0.1656, 0.6751, 0.6025], ["O", "4e", 0.2969, 0.1476, 0.0997], ["O", "4e", 0.3223, 0.1809, 0.3963], ["O", "4e", 0.3915, 0.6557, 0.4515], ["O", "4e", 0.4939, 0.6006, 0.8379]], "relaxed_in": "r²SCAN+U (U = 2.7 eV on Mo)", "starting_structure": "a calculated one from the Materials Project"}, "ground_state": {"method": "r²SCAN+U", "program": "our DFT code", "energy_above_hull_meV_per_atom": 0, "magnetic_order": "ferromagnetic"}, "notes_on_the_results": {"notes": ["The remaining notes are on the crystal's structure and ground state.", "The electrons with a U may settle in several states, and this is the lowest that a search found in this cell."]}, "run_times": {"this_property": ["Our DFT code, r²SCAN+U single point with density of states (40 atoms, 36 k-points, 392-point k-mesh for the density of states, spin-polarised): 3.8 min on 16 vCPUs (AMD EPYC)."]}}